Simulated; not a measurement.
{"property": "binding energies and charge levels of a defect pair", "host": "crystalline InGaZnO₄, with Ga and Zn ordered in rows", "formula": "InGaZnO4", "space_group": "P2/m", "defect": "a vacancy of Ga next to an interstitial H", "symbol": "v_Ga–H_i", "method": "The defects' values and the gaps are calculated by DFT, and not measured. The main ones are the hybrid HSE06's, with PBE0's and r²SCAN's beside them where those were obtained. The program is the DFT code (and for some runs version 0.2.0), a plane-wave PAW code, at 420 eV, with one mean-value k-point in each supercell. In every functional the cell is held at r²SCAN's lattice, and the host's sites and the distances between them are r²SCAN's. At each charge r²SCAN relaxed many starts in the small cell (sites, bonds made or broken, spins and random moves), and the best of those in the main cell. HSE06 then relaxed the best few at the charges that might be stable, with further starts where a carrier might settle on one atom. PBE0, whose gap is wider, relaxed HSE06's lowest states again. Charged cells have Kumagai and Oba's correction (Phys. Rev. B 89, 195205), by our own code, with the static permittivity. Band edges are the perfect crystal's in the same functional, a hybrid's from a coarse mesh plus r²SCAN's change to a fine one, and they aren't shifted to the measured gap. As a check of the size, r²SCAN's lowest structures were relaxed again in the large cell. There is no spin–orbit coupling, dispersion term or vibrational energy. Each run's spin is collinear and fixed. Open shells with no net spin were tried only on dangling bonds in a covalent crystal, or where some moments had turned over by themselves. Holes on separate anions were mostly tried only with parallel spins, so their net spin is undecided.", "known_error": "Against 60 measured levels of pairs, most of them in Si and none a deep one in an oxide, this method's HSE06 missed by 0.09 eV on average and by at most 0.42, so close levels or spins may be in the wrong order, and 14 of the 60 came out metastable or at or beyond a band's edge. Against 18 measured binding energies HSE06 missed by 0.21 eV on average and by at most 0.74, nearly always binding too strongly. Other functionals' values weren't checked against measurements. Levels in wide-gap oxides and nitrides are probably less sure, since they move with the share of exact exchange. The large cell moved about 95% of r²SCAN's levels and bindings by 0.09 eV or less, though it tends to move a layered host's further. Searching 61 defects again, with three times the random moves, found a lower state in HSE06 for 5 of them, by 0.2 to 0.5 eV, and at 7 of 183 stable charges.", "definitions": "The two parts are nearest neighbours of their kinds of site, and an interstitial lies beside its partner or on an atom beside it. A binding energy is the separate parts' energy less the pair's, so it's positive where they attract. At a fixed charge the parts share it in the cheapest way that their counted states allow, which may leave a hole (h⁺) or an electron (e⁻) to the crystal. At a given Fermi level each has its own stable charge, and electrons come and go at that level. A neutral defect is the lowest of its neutral state and its charged ones with their carriers given to the crystal, at the band's edge or self-trapped. Each charge has the lowest sites, shape and spin that were found for it, so a level may join states on unlike sites. Levels are thermodynamic. Stable charges, structures and unlabelled values are HSE06's. A level at or just beyond an edge is of a localised state, and may lie inside the real gap, above all where HSE06's is too narrow. Another functional's values are for the same charges, from its own valence band, and may lie outside its own gap. They're left out where no such state was obtained in it, or its lowest isn't counted. A state isn't counted if a carrier has over 30% of its weight spread on the far half of the atoms, so shallow, hydrogen-like levels are missing, and such a donor or acceptor shows as charged across the gap. Nor is one in which the host breaks down at an extreme charge, by joining its anions with more holes than the parts bring or by further atoms leaving their sites, though most that have a milder charge's shape do count, as do most pairs with v_O at +2. Such states weren't searched in full. A state's energy is its cell's less the perfect cell's, with its electrons exchanged at the valence band's top and no reservoir for its atoms. Its nearest atoms are in Å from its middle. An atom's moment is the spin in its share of the cell, which can be a neighbour's dangling bond's. A small v is a vacancy.", "notes_with_values_in_HSE06_unless_they_name_another_method": ["Some of these results are doubtful; see the notes after them."], "band_gap_eV": {"HSE06": 2.98, "PBE0": 3.68, "r2SCAN": 1.78}, "binding_energies": {"at_fixed_charge": [{"reaction": "v_Ga(0) + H_i(+1) → v_Ga–H_i(+1)", "binding_eV": {"HSE06": 1.64, "PBE0": 1.64, "r2SCAN": 1.63, "r2SCAN_in_the_large_cell": 1.65}}, {"reaction": "v_Ga(-3) + H_i(+1) → v_Ga–H_i(-2)", "binding_eV": {"HSE06": 2.71, "PBE0": 2.72, "r2SCAN": 2.72, "r2SCAN_in_the_large_cell": 2.73}}], "by_fermi_level_in_HSE06": [{"fermi_level": "the valence band's top", "reaction": "v_Ga(0) + H_i(+1) → v_Ga–H_i(+1)", "doubt": "Undecided, since in HSE06 it would move by -0.5 eV with the rearranged states that aren't counted.", "binding_eV": {"HSE06": 1.64}}, {"fermi_level": "mid-gap", "reaction": "v_Ga(0) + H_i(+1) + 3 e⁻ → v_Ga–H_i(-2)", "binding_eV": {"HSE06": 2.26}}, {"fermi_level": "the conduction band's bottom", "reaction": "v_Ga(-3) + H_i(+1) → v_Ga–H_i(-2)", "binding_eV": {"HSE06": 2.71}}], "between_neutral_defects_in_HSE06": {"binding_eV": {"HSE06": 3.21}, "with_their_carriers_in_the_crystal": ["H_i(+1)"]}}, "stable_charges_in_HSE06": [1, -2], "charge_transition_levels": [{"transition": "(+1/-2)", "above_valence_band_eV": {"HSE06": 1.28, "PBE0": 1.67, "r2SCAN": 0.29, "r2SCAN_in_the_large_cell": 0.3}, "below_conduction_band_in_HSE06_eV": 1.7}], "levels_of_metastable_charges_between": [{"transition": "(+1/0)", "above_valence_band_eV": {"HSE06": 1.41, "r2SCAN": -0.15}, "below_conduction_band_in_HSE06_eV": 1.58}, {"transition": "(0/-1)", "above_valence_band_eV": {"HSE06": 1.2, "r2SCAN": 0.32}, "below_conduction_band_in_HSE06_eV": 1.78}, {"transition": "(-1/-2)", "above_valence_band_eV": {"HSE06": 1.25, "PBE0": 1.63, "r2SCAN": 0.71, "r2SCAN_in_the_large_cell": 0.73}, "below_conduction_band_in_HSE06_eV": 1.74}], "parts_alone": {"v_Ga": {"stable_charges_in_HSE06": [0, -3], "charge_transition_levels": [{"transition": "(0/-3)", "above_valence_band_eV": {"HSE06": 1.64, "PBE0": 2.03, "r2SCAN": 0.66, "r2SCAN_in_the_large_cell": 0.66}, "below_conduction_band_in_HSE06_eV": 1.34}], "levels_of_metastable_charges_between": [{"transition": "(0/-1)", "above_valence_band_eV": {"HSE06": 1.85, "PBE0": 2.24, "r2SCAN": 0.33, "r2SCAN_in_the_large_cell": 0.33}, "below_conduction_band_in_HSE06_eV": 1.13}, {"transition": "(-1/-2)", "above_valence_band_eV": {"HSE06": 1.47, "PBE0": 1.85, "r2SCAN": 0.66, "r2SCAN_in_the_large_cell": 0.66}, "below_conduction_band_in_HSE06_eV": 1.51}, {"transition": "(-2/-3)", "above_valence_band_eV": {"HSE06": 1.61, "PBE0": 2.0, "r2SCAN": 0.99, "r2SCAN_in_the_large_cell": 0.98}, "below_conduction_band_in_HSE06_eV": 1.37}]}, "H_i": {"stable_charges_in_HSE06": [1], "charge_transition_levels": []}}, "states": [{"method": "HSE06", "charge": 2, "stable_for_fermi_levels_eV": null, "net_spin_μB": 2, "structure": "One O lies between the sites, with 1 H at 0.98 Å and 1 O at 1.44 Å. One H lies on a 5-fold site of Ga, with 1 O at 0.98 Å. A 4-fold site of O is empty, 1.28 Å from the O and 1.67 Å from the H. The two empty sites are 1.87 Å apart. Those two atoms are 0.98 Å apart. Its largest moments, in μB, are 0.83 on O and 0.82 on O.", "energy_eV": {"HSE06": 3773.234}, "of_which_Kumagai_Oba_correction_eV": 0.286}, {"method": "HSE06", "charge": 1, "stable_for_fermi_levels_eV": [0.0, 1.28], "net_spin_μB": 1, "structure": "One O lies between the sites, with 1 O at 1.31 Å and 1 In at 2.41 Å. One H lies between the sites, with 1 O at 0.97 Å. A 4-fold site of O is empty, 1.15 Å from the O and 2.14 Å from the H. A 5-fold site of Ga is empty, 1.35 Å from the O and 1.14 Å from the H. The two empty sites are 1.94 Å apart. Those two atoms are 1.87 Å apart. Its largest moments, in μB, are 0.53 on O and 0.40 on O.", "energy_eV": {"HSE06": 3772.804}, "of_which_Kumagai_Oba_correction_eV": 0.0, "nearest_atoms": ["O 0.72 0.18 0.31", "H -0.86 0.36 -0.67", "O -1.67 0.78 -1.02", "O 1.52 0.55 -0.66", "O 0.09 -2.34 -1.08", "In 1.87 0.75 2.35", "O 0.12 -0.19 -3.18", "Ga -1.60 2.65 -0.78", "In 0.07 -2.34 2.42", "In -1.72 0.76 2.46", "Zn -3.30 -0.34 -0.71", "O 0.08 1.55 3.17", "O 1.64 -1.18 3.20", "Zn -1.60 0.66 -3.33", "O 1.80 2.62 1.26", "O -1.52 -1.20 3.32", "Zn 1.73 2.73 -0.71", "Zn 3.44 -0.33 -0.67", "O 3.46 -0.25 1.31", "O -1.59 2.56 1.17", "Zn 0.04 -2.14 -3.14"], "next_state_found": {"method": "HSE06", "higher_by_eV": {"HSE06": 0.42}, "net_spin_μB": 1, "structure": "One H lies between the sites, with 1 O at 0.97 Å. A 5-fold site of Ga is empty, 1.04 Å from the H. Of the host's other atoms, these have drawn together: O–O from 2.61 to 1.31 Å. Of the host's other atoms, these have drawn apart: Zn–O from 1.98 to 2.74 Å, Zn–O from 1.98 to 2.57 Å and O–Zn from 1.98 to 2.71 Å. Its largest moments, in μB, are 0.60 on O and 0.35 on O."}}, {"method": "HSE06", "charge": 0, "stable_for_fermi_levels_eV": null, "net_spin_μB": 0, "structure": "One O lies between the sites, with 1 O at 1.47 Å, 1 H at 1.81 Å and 1 In at 2.15 Å. One H lies between the sites, with 1 O at 0.99 Å. A 4-fold site of O is empty, 1.04 Å from the O and 2.04 Å from the H. A 5-fold site of Ga is empty, 1.46 Å from the O and 1.11 Å from the H. The two empty sites are 1.94 Å apart. Those two atoms are 1.81 Å apart.", "energy_eV": {"HSE06": 3774.209}, "of_which_Kumagai_Oba_correction_eV": 0}, {"method": "HSE06", "charge": -1, "stable_for_fermi_levels_eV": null, "net_spin_μB": 1, "structure": "One H lies between the sites, with 1 O at 0.97 Å. A 5-fold site of Ga is empty, 0.96 Å from the H. Its largest moments, in μB, are 0.80 on O.", "energy_eV": {"HSE06": 3775.412}, "of_which_Kumagai_Oba_correction_eV": 0.256}, {"method": "HSE06", "charge": -2, "stable_for_fermi_levels_eV": [1.28, 2.98], "net_spin_μB": 0, "structure": "One H lies between the sites, with 1 O at 0.98 Å. A 5-fold site of Ga is empty, 0.93 Å from the H.", "energy_eV": {"HSE06": 3776.658}, "of_which_Kumagai_Oba_correction_eV": 0.783, "nearest_atoms": ["H 0.40 0.23 0.04", "O 1.17 0.67 -0.37", "O -0.38 -0.21 2.04", "O -0.35 -2.35 -0.40", "O -2.22 0.87 -0.40", "Zn 2.89 -0.27 0.05", "Zn 1.21 2.64 0.05", "O -0.36 -0.21 -2.69", "Ga 1.21 0.70 -2.51"], "next_state_found": {"method": "HSE06", "higher_by_eV": {"HSE06": 0.08}, "net_spin_μB": 0, "structure": "One H lies between the sites, with 1 O at 0.97 Å. A 5-fold site of Ga is empty, 1.01 Å from the H. Of the host's other atoms, these have drawn together: O–In from 3.38 to 2.41 Å."}}], "search": {"charges_tried": [-4, -3, -2, -1, 0, 1, 2], "r2SCAN_relaxations_in_the_small_cell": 476, "r2SCAN_relaxations_in_the_main_cell": 47, "HSE06_relaxations": 41}, "host_crystal": {"lattice": "relaxed in r²SCAN", "primitive_cell_Å": ["6.6339 0.0247 0.0277", "-1.6478 2.8541 0.0000", "1.6985 0.9806 8.6079"], "atoms_Å": ["Ga 1.6543 2.8578 0.0470", "In 1.6927 2.8800 5.5759", "Ga 0.0327 1.9216 2.4968", "O 1.6350 2.8467 2.2002", "O 0.0520 1.9327 0.3436", "O 6.6606 1.9428 4.4664", "O 5.0066 0.9878 6.7130", "Zn 1.6929 0.9774 8.5639", "In 5.0097 2.8923 5.5897", "Zn 3.3403 1.9285 2.5878", "O 5.0529 2.9173 2.3209", "O 3.2680 1.8868 0.2505", "O 3.3670 1.9440 4.5695", "O 1.6662 0.9620 6.5822"], "static_permittivity_in_r2SCAN_xx_yy_zz": [9.2, 9.1, 17.2], "supercells": {"small": {"atoms": 84, "nearest_image_Å": 9.9}, "main": {"atoms": 168, "nearest_image_Å": 13.2, "matrix": [[-2, -3, 1], [0, 3, -1], [-1, -3, -1]], "k_point": [0.147, 0.187, -0.292]}, "large": {"atoms": 336, "nearest_image_Å": 17.3}}}, "notes_on_the_results": {"notes_with_values_in_HSE06_unless_they_name_another_method": ["v_Ga–H_i(+1) has more of the host's atoms off their sites than at -2, so its further carriers may be held by the rearranged host as much as by the defect.", "v_Ga–H_i(0) has more of the host's atoms off their sites than at -2, so its further carriers may be held by the rearranged host as much as by the defect.", "v_Ga–H_i(+2) has a state in which atoms of the host have joined or left their sites to take the further holes, which isn't counted. It would lie under the less positive charges for a Fermi level below 0.82 eV.", "v_Ga(0) has more of the host's atoms off their sites than at -3, so its further carriers may be held by the rearranged host as much as by the defect.", "In r²SCAN, at some Fermi levels, the atoms of v_Ga are lower as another defect of charge +1, which isn't counted. There: One O lies 0.59 Å from a 5-fold site of Ga, with 1 O at 1.28 Å. A 4-fold site of O is empty, 1.86 Å from the O. Its largest moments, in μB, are 0.96 on O, 0.43 on O, 0.23 on O and 0.23 on O.", "v_Ga(+1) has a state in which atoms of the host have joined or left their sites to take the further holes, which isn't counted. It would lie under the less positive charges for a Fermi level below 1.30 eV."]}, "run_times": ["search of many r²SCAN relaxations, four at a time, in the small cell, 12 runs (83 to 85 atoms): 1,143 to 4,400 s each on 16 vCPUs (AMD EPYC).", "r²SCAN relaxation, in the main cell, 48 runs: 71 to 750 s each on 8 vCPUs (AMD EPYC, Intel Xeon).", "HSE06 band edges, in the primitive cell (14 atoms): 20 s on 32 vCPUs (AMD EPYC).", "r²SCAN band edges, in the primitive cell, 2 runs (14 atoms): 8 to 75 s each on 32 vCPUs (AMD EPYC).", "HSE06 relaxation, in the main cell, 42 runs: 7 to 36 s each on one H100.", "HSE06 relaxation, in the main cell, which ended unfinished: 51 s on one H100.", "r²SCAN relaxation, in the large cell: 64 s on 32 vCPUs (AMD EPYC).", "r²SCAN relaxation, in the large cell, 3 runs: 8 to 14 s each on one H100.", "PBE0 relaxation, in the main cell, 4 runs: 6 to 13 s each on one H100.", "PBE0 band edges, in the primitive cell (14 atoms): 19 s on 32 vCPUs (AMD EPYC)."]}